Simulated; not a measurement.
{"material": "amorphous Ta₀.₉Sn₀.₁O₂.₄₅ on 4H-SiC", "family": "amorphous insulators on GaN and silicon carbide", "design": {"channel": "4H-SiC", "host": "Ta", "guest": "Sn", "share": 0.1, "nitrogen": 0}, "what": "one periodic stack of amorphous Ta₀.₉Sn₀.₁O₂.₄₅ and 4H-SiC(0001), with two interfaces", "formula": "Sn3Ta24C120H24O78Si120", "method": "Quenched from the melt with the learned potential PET-MAD, and partly relaxed in r²SCAN with the channel's inner planes held. The barriers use this stack's line-up, HSE06 edges for the channel, and dielectric-dependent PBE0 edges for the vibrating glass. The channel is two mirrored halves, whose backs are capped with hydrogen and face each other across a gap.", "check_against_measurements": {"summary": "Barriers for holes were compared with 18 photoemission values from three groups, mostly of simple oxides on GaN. A change of insulator within one group's values was 0.63 eV off, against 1.03 eV for predicting no change, but among the metal oxides alone it was hardly better than predicting no change. Barriers for electrons failed the same check (1.6 eV off, no better than no change), and oxynitrides, the interface's own dipole and the other properties are unchecked.", "properties": {"barrier for holes": {"bar": "missed, with an error in a change of 0.63 eV, where 0.5 was allowed and predicting no change gives 1.03", "least_change_taken_as_resolved": "0.65 eV"}}, "failed": {"barrier for electrons": "an error in a change of 1.63 eV, against a bar of 0.50 and 1.60 for predicting no change"}}, "known_limit": "Against 12 measured cases on GaN and SiC, ten of this method's conduction edges were within about 0.8 eV, as often high as low. MgO's was about 3 eV too low, and that of an oxide of Al and Ti 1.5 eV too high. So a change in the barrier for electrons between insulators was no better than predicting none.", "caveats": ["By our own rule, a cell is partly crystallised if its cations' strongest Bragg peak is over half a perfect crystal's. Glassy ones have 0.15 to 0.4 of it, and some lie between.", "The hybrid's gaps of these glasses can miss those of real films by about 2 eV either way. Silica's is 9.9 eV against a measured 8.9 (Afanas'ev and Stesmans, 2000), and MgO's barriers on GaN are 2.3 eV for holes and 0.1 for electrons, against a measured 1.2 and 2.8 (Supardan and colleagues, 2019)."], "quench_ps": 14.1, "partly_crystallised": false, "strongest_bragg_peak_of_the_cations": 0.254, "barriers_ev": {"electrons": 0.41, "holes": 2.115}, "r2scan_gap_at_one_k_point_ev": 0.111, "largest_force_left_ev_angstrom": 0.614, "structure_from_learned_potential": {"lattice_angstrom": [[9.228, 5.328, 0.0], [-9.228, 5.328, 0.0], [0.0, 0.0, 45.619]], "sites_fractional": [["Si", 0.001, 0.5048, 0.6011], ["Si", 0.1714, 0.8426, 0.6036], ["Si", 0.9971, 0.0006, 0.6019], ["Si", 0.1708, 0.3407, 0.6014], ["Si", 0.3364, 0.6699, 0.5989], ["Si", 0.3363, 0.1682, 0.6024], ["Si", 0.4976, 0.5029, 0.6], ["Si", 0.6643, 0.8349, 0.5989], ["Si", 0.4998, 0.999, 0.6014], ["Si", 0.6659, 0.3369, 0.6], ["Si", 0.8321, 0.6774, 0.603], ["Si", 0.8337, 0.1673, 0.5998], ["C", 0.1669, 0.6714, 0.5884], ["C", 0.336, 0.0033, 0.5873], ["C", 0.1677, 0.1692, 0.5889], ["C", 0.3331, 0.5025, 0.5853], ["C", 0.5006, 0.8369, 0.5854], ["C", 0.4996, 0.3353, 0.5873], ["C", 0.6653, 0.6685, 0.5864], ["C", 0.833, 0.0021, 0.5863], ["C", 0.6664, 0.1686, 0.5873], ["C", 0.8337, 0.5064, 0.5883], ["C", 0.0027, 0.837, 0.588], ["C", 0.0007, 0.3366, 0.5874], ["Si", 0.1662, 0.6679, 0.5462], ["Si", 0.3334, 0.0004, 0.5461], ["Si", 0.1669, 0.1668, 0.5466], ["Si", 0.3332, 0.5002, 0.545], ["Si", 0.5001, 0.8341, 0.5449], ["Si", 0.4996, 0.3332, 0.5458], ["Si", 0.6666, 0.6668, 0.5455], ["Si", 0.8335, 0.0004, 0.5453], ["Si", 0.6661, 0.1665, 0.5457], ["Si", 0.8335, 0.5018, 0.5462], ["Si", 0.0008, 0.8339, 0.5465], ["Si", 0.0004, 0.334, 0.5458], ["C", 0.1667, 0.5, 0.5318], ["C", 0.3333, 0.8333, 0.5318], ["C", 0.1667, 1.0, 0.5318], ["C", 0.3333, 0.3333, 0.5318], ["C", 0.5, 0.6667, 0.5318], ["C", 0.5, 0.1667, 0.5318], ["C", 0.6667, 0.5, 0.5318], ["C", 0.8333, 0.8333, 0.5318], ["C", 0.6667, 1.0, 0.5318], ["C", 0.8333, 0.3333, 0.5318], ["C", 0.0, 0.6667, 0.5318], ["C", 0.0, 0.1667, 0.5318], ["Si", 0.1667, 0.5, 0.4903], ["Si", 0.3333, 0.8333, 0.4903], ["Si", 0.1667, 1.0, 0.4903], ["Si", 0.3333, 0.3333, 0.4903], ["Si", 0.5, 0.6667, 0.4903], ["Si", 0.5, 0.1667, 0.4903], ["Si", 0.6667, 0.5, 0.4903], ["Si", 0.8333, 0.8333, 0.4903], ["Si", 0.6667, 1.0, 0.4903], ["Si", 0.8333, 0.3333, 0.4903], ["Si", 0.0, 0.6667, 0.4903], ["Si", 0.0, 0.1667, 0.4903], ["C", 0.1667, 0.6667, 0.4765], ["C", 0.3333, 0.0, 0.4765], ["C", 0.1667, 0.1667, 0.4765], ["C", 0.3333, 0.5, 0.4765], ["C", 0.5, 0.8333, 0.4765], ["C", 0.5, 0.3333, 0.4765], ["C", 0.6667, 0.6667, 0.4765], ["C", 0.8333, 0.0, 0.4765], ["C", 0.6667, 0.1667, 0.4765], ["C", 0.8333, 0.5, 0.4765], ["C", 0.0, 0.8333, 0.4765], ["C", 0.0, 0.3333, 0.4765], ["Si", 0.1667, 0.6667, 0.4351], ["Si", 0.3333, 0.0, 0.4351], ["Si", 0.1667, 0.1667, 0.4351], ["Si", 0.3333, 0.5, 0.4351], ["Si", 0.5, 0.8333, 0.4351], ["Si", 0.5, 0.3333, 0.4351], ["Si", 0.6667, 0.6667, 0.4351], ["Si", 0.8333, 0.0, 0.4351], ["Si", 0.6667, 0.1667, 0.4351], ["Si", 0.8333, 0.5, 0.4351], ["Si", 0.0, 0.8333, 0.4351], ["Si", 0.0, 0.3333, 0.4351], ["C", 1.0, 0.5, 0.4215], ["C", 0.1667, 0.8333, 0.4215], ["C", 0.0, 0.0, 0.4215], ["C", 0.1667, 0.3333, 0.4215], ["C", 0.3333, 0.6667, 0.4215], ["C", 0.3333, 0.1667, 0.4215], ["C", 0.5, 0.5, 0.4215], ["C", 0.6667, 0.8333, 0.4215], ["C", 0.5, 1.0, 0.4215], ["C", 0.6667, 0.3333, 0.4215], ["C", 0.8333, 0.6667, 0.4215], ["C", 0.8333, 0.1667, 0.4215], ["Si", 1.0, 0.5, 0.3799], ["Si", 0.1667, 0.8333, 0.3799], ["Si", 0.0, 0.0, 0.3799], ["Si", 0.1667, 0.3333, 0.3799], ["Si", 0.3333, 0.6667, 0.3799], ["Si", 0.3333, 0.1667, 0.3799], ["Si", 0.5, 0.5, 0.3799], ["Si", 0.6667, 0.8333, 0.3799], ["Si", 0.5, 1.0, 0.3799], ["Si", 0.6667, 0.3333, 0.3799], ["Si", 0.8333, 0.6667, 0.3799], ["Si", 0.8333, 0.1667, 0.3799], ["C", 0.1667, 0.6667, 0.3661], ["C", 0.3333, 0.0, 0.3661], ["C", 0.1667, 0.1667, 0.3661], ["C", 0.3333, 0.5, 0.3661], ["C", 0.5, 0.8333, 0.3661], ["C", 0.5, 0.3333, 0.3661], ["C", 0.6667, 0.6667, 0.3661], ["C", 0.8333, 0.0, 0.3661], ["C", 0.6667, 0.1667, 0.3661], ["C", 0.8333, 0.5, 0.3661], ["C", 0.0, 0.8333, 0.3661], ["C", 0.0, 0.3333, 0.3661], ["H", 0.1667, 0.6667, 0.3427], ["H", 0.3333, 0.0, 0.3427], ["H", 0.1667, 0.1667, 0.3427], ["H", 0.3333, 0.5, 0.3427], ["H", 0.5, 0.8333, 0.3427], ["H", 0.5, 0.3333, 0.3427], ["H", 0.6667, 0.6667, 0.3427], ["H", 0.8333, 0.0, 0.3427], ["H", 0.6667, 0.1667, 0.3427], ["H", 0.8333, 0.5, 0.3427], ["H", 0.0, 0.8333, 0.3427], ["H", 0.0, 0.3333, 0.3427], ["Si", 0.9976, 0.5035, 1.0], ["Si", 0.1642, 0.8322, 0.9999], ["Si", 0.0003, 0.0046, 0.9997], ["Si", 0.1651, 0.3344, 0.9996], ["Si", 0.3311, 0.6742, 0.9999], ["Si", 0.3326, 0.1684, 0.0004], ["Si", 0.5013, 0.5027, 0.9998], ["Si", 0.6659, 0.8418, 0.9986], ["Si", 0.499, 0.0015, 0.0], ["Si", 0.6592, 0.3308, 0.9998], ["Si", 0.8285, 0.667, 0.0003], ["Si", 0.8346, 0.1673, 0.999], ["C", 0.1631, 0.667, 0.0149], ["C", 0.3315, 0.9998, 0.0139], ["C", 0.1665, 0.169, 0.0143], ["C", 0.3329, 0.5038, 0.0124], ["C", 0.4999, 0.8365, 0.0143], ["C", 0.4974, 0.3356, 0.0149], ["C", 0.6654, 0.6725, 0.0133], ["C", 0.8335, 0.0022, 0.0141], ["C", 0.6673, 0.1677, 0.0135], ["C", 0.8285, 0.4996, 0.0137], ["C", 0.9977, 0.8346, 0.0131], ["C", 0.9986, 0.336, 0.0133], ["Si", 0.1661, 0.6667, 0.0554], ["Si", 0.3331, 0.9997, 0.055], ["Si", 0.1667, 0.1671, 0.0551], ["Si", 0.3332, 0.5006, 0.0544], ["Si", 0.5003, 0.834, 0.055], ["Si", 0.4996, 0.3338, 0.0553], ["Si", 0.6665, 0.6681, 0.0548], ["Si", 0.8331, 0.0002, 0.0549], ["Si", 0.667, 0.1668, 0.0547], ["Si", 0.8323, 0.4996, 0.0549], ["Si", 0.9996, 0.8336, 0.0547], ["Si", 0.9995, 0.3337, 0.0547], ["C", 0.1667, 0.5, 0.0689], ["C", 0.3333, 0.8333, 0.0689], ["C", 0.1667, 1.0, 0.0689], ["C", 0.3333, 0.3333, 0.0689], ["C", 0.5, 0.6667, 0.0689], ["C", 0.5, 0.1667, 0.0689], ["C", 0.6667, 0.5, 0.0689], ["C", 0.8333, 0.8333, 0.0689], ["C", 0.6667, 1.0, 0.0689], ["C", 0.8333, 0.3333, 0.0689], ["C", 0.0, 0.6667, 0.0689], ["C", 0.0, 0.1667, 0.0689], ["Si", 0.1667, 0.5, 0.1104], ["Si", 0.3333, 0.8333, 0.1104], ["Si", 0.1667, 1.0, 0.1104], ["Si", 0.3333, 0.3333, 0.1104], ["Si", 0.5, 0.6667, 0.1104], ["Si", 0.5, 0.1667, 0.1104], ["Si", 0.6667, 0.5, 0.1104], ["Si", 0.8333, 0.8333, 0.1104], ["Si", 0.6667, 1.0, 0.1104], ["Si", 0.8333, 0.3333, 0.1104], ["Si", 0.0, 0.6667, 0.1104], ["Si", 0.0, 0.1667, 0.1104], ["C", 0.1667, 0.6667, 0.1242], ["C", 0.3333, 0.0, 0.1242], ["C", 0.1667, 0.1667, 0.1242], ["C", 0.3333, 0.5, 0.1242], ["C", 0.5, 0.8333, 0.1242], ["C", 0.5, 0.3333, 0.1242], ["C", 0.6667, 0.6667, 0.1242], ["C", 0.8333, 0.0, 0.1242], ["C", 0.6667, 0.1667, 0.1242], ["C", 0.8333, 0.5, 0.1242], ["C", 0.0, 0.8333, 0.1242], ["C", 0.0, 0.3333, 0.1242], ["Si", 0.1667, 0.6667, 0.1656], ["Si", 0.3333, 0.0, 0.1656], ["Si", 0.1667, 0.1667, 0.1656], ["Si", 0.3333, 0.5, 0.1656], ["Si", 0.5, 0.8333, 0.1656], ["Si", 0.5, 0.3333, 0.1656], ["Si", 0.6667, 0.6667, 0.1656], ["Si", 0.8333, 0.0, 0.1656], ["Si", 0.6667, 0.1667, 0.1656], ["Si", 0.8333, 0.5, 0.1656], ["Si", 0.0, 0.8333, 0.1656], ["Si", 0.0, 0.3333, 0.1656], ["C", 1.0, 0.5, 0.1793], ["C", 0.1667, 0.8333, 0.1793], ["C", 0.0, 0.0, 0.1793], ["C", 0.1667, 0.3333, 0.1793], ["C", 0.3333, 0.6667, 0.1793], ["C", 0.3333, 0.1667, 0.1793], ["C", 0.5, 0.5, 0.1793], ["C", 0.6667, 0.8333, 0.1793], ["C", 0.5, 1.0, 0.1793], ["C", 0.6667, 0.3333, 0.1793], ["C", 0.8333, 0.6667, 0.1793], ["C", 0.8333, 0.1667, 0.1793], ["Si", 1.0, 0.5, 0.2208], ["Si", 0.1667, 0.8333, 0.2208], ["Si", 0.0, 0.0, 0.2208], ["Si", 0.1667, 0.3333, 0.2208], ["Si", 0.3333, 0.6667, 0.2208], ["Si", 0.3333, 0.1667, 0.2208], ["Si", 0.5, 0.5, 0.2208], ["Si", 0.6667, 0.8333, 0.2208], ["Si", 0.5, 1.0, 0.2208], ["Si", 0.6667, 0.3333, 0.2208], ["Si", 0.8333, 0.6667, 0.2208], ["Si", 0.8333, 0.1667, 0.2208], ["C", 0.1667, 0.6667, 0.2346], ["C", 0.3333, 0.0, 0.2346], ["C", 0.1667, 0.1667, 0.2346], ["C", 0.3333, 0.5, 0.2346], ["C", 0.5, 0.8333, 0.2346], ["C", 0.5, 0.3333, 0.2346], ["C", 0.6667, 0.6667, 0.2346], ["C", 0.8333, 0.0, 0.2346], ["C", 0.6667, 0.1667, 0.2346], ["C", 0.8333, 0.5, 0.2346], ["C", 0.0, 0.8333, 0.2346], ["C", 0.0, 0.3333, 0.2346], ["H", 0.1667, 0.6667, 0.2581], ["H", 0.3333, 0.0, 0.2581], ["H", 0.1667, 0.1667, 0.2581], ["H", 0.3333, 0.5, 0.2581], ["H", 0.5, 0.8333, 0.2581], ["H", 0.5, 0.3333, 0.2581], ["H", 0.6667, 0.6667, 0.2581], ["H", 0.8333, 0.0, 0.2581], ["H", 0.6667, 0.1667, 0.2581], ["H", 0.8333, 0.5, 0.2581], ["H", 0.0, 0.8333, 0.2581], ["H", 0.0, 0.3333, 0.2581], ["O", 0.0052, 0.0228, 0.9644], ["O", 0.817, 0.6904, 0.9101], ["Ta", 0.0603, 0.7494, 0.8138], ["O", 0.8071, 0.3149, 0.6942], ["O", 0.4907, 0.4922, 0.7463], ["O", 0.9924, 0.5202, 0.9646], ["O", 0.5011, 0.0071, 0.9643], ["O", 0.6266, 0.1444, 0.9188], ["Ta", 0.6602, 0.9945, 0.9312], ["O", 0.6433, 0.8549, 0.6857], ["O", 0.454, 0.1632, 0.8475], ["O", 0.7846, 0.4596, 0.9216], ["O", 0.9907, 0.4524, 0.7642], ["O", 0.4819, 0.4976, 0.6352], ["O", 0.4964, 0.016, 0.8041], ["O", 0.7112, 0.7342, 0.7472], ["O", 0.4973, 0.983, 0.6373], ["O", 0.5029, 0.3385, 0.9136], ["O", 0.1979, 0.0307, 0.6935], ["O", 0.7976, 0.2493, 0.806], ["O", 0.3275, 0.704, 0.9657], ["O", 0.8618, 0.1362, 0.9121], ["O", 0.6317, 0.3154, 0.965], ["O", 0.8109, 0.8466, 0.859], ["Ta", 0.3381, 0.0275, 0.8178], ["O", 0.7218, 0.1709, 0.7463], ["O", 0.2108, 0.8552, 0.7889], ["O", 0.3684, 0.6208, 0.6848], ["O", 0.2308, 0.6099, 0.9157], ["O", 0.0114, 0.5632, 0.8212], ["Ta", 0.3244, 0.0209, 0.6687], ["O", 0.9311, 0.009, 0.6903], ["O", 0.5755, 0.8564, 0.8432], ["Ta", 0.0231, 0.1698, 0.9363], ["O", 0.5011, 0.2298, 0.7533], ["O", 0.3472, 0.3454, 0.8492], ["O", 0.5475, 0.3875, 0.803], ["O", 0.0263, 0.0377, 0.9073], ["O", 0.8221, 0.7036, 0.6376], ["Sn", 0.6786, 0.0384, 0.82], ["O", 0.2448, 0.2088, 0.7441], ["O", 0.3409, 0.1676, 0.9653], ["O", 0.6213, 0.5824, 0.8569], ["O", 0.761, 0.9681, 0.7886], ["O", 0.099, 0.7371, 0.9118], ["Ta", 0.395, 0.3285, 0.7691], ["O", 0.8159, 0.1415, 0.8553], ["Ta", 0.8137, 0.8565, 0.6647], ["O", 0.3045, 0.4041, 0.7934], ["O", 0.9682, 0.9881, 0.6367], ["O", 0.1851, 0.8845, 0.8428], ["O", 0.1497, 0.3192, 0.9645], ["O", 0.5207, 0.5091, 0.9646], ["Sn", 0.8553, 0.6716, 0.8659], ["O", 0.3659, 0.8744, 0.6855], ["O", 0.3329, 0.9973, 0.9205], ["O", 0.9886, 0.4927, 0.638], ["O", 0.9072, 0.7761, 0.7987], ["Ta", 0.1829, 0.4803, 0.8854], ["O", 0.5079, 0.4707, 0.689], ["O", 0.8192, 0.6573, 0.9642], ["O", 0.2745, 0.1489, 0.802], ["O", 0.1881, 0.3668, 0.6366], ["O", 0.9994, 0.4662, 0.8808], ["Ta", 0.9139, 0.2628, 0.7664], ["O", 0.1557, 0.8181, 0.9646], ["Ta", 0.9028, 0.0325, 0.8762], ["O", 0.3535, 0.6779, 0.6339], ["O", 0.7953, 0.716, 0.6927], ["Ta", 0.5356, 0.3712, 0.8425], ["Ta", 0.9409, 0.6216, 0.9356], ["O", 0.0553, 0.1044, 0.8482], ["Ta", 0.3425, 0.4535, 0.6668], ["O", 0.547, 0.6179, 0.9102], ["Sn", 0.8963, 0.3691, 0.8431], ["Ta", 0.5735, 0.7273, 0.8718], ["Ta", 0.0934, 0.1359, 0.715], ["Ta", 0.4785, 0.1733, 0.9353], ["O", 0.149, 0.3189, 0.9074], ["O", 0.7, 0.8977, 0.8986], ["O", 0.193, 0.8702, 0.6389], ["Ta", 0.6292, 0.5272, 0.9296], ["O", 0.5032, 0.1529, 0.6923], ["O", 0.6578, 0.8389, 0.6348], ["O", 0.6745, 0.3343, 0.6368], ["O", 0.3713, 0.6126, 0.8679], ["O", 0.0256, 0.2151, 0.7939], ["Ta", 0.629, 0.2462, 0.7243], ["Ta", 0.4742, 0.8117, 0.6648], ["O", 0.8425, 0.157, 0.9633], ["O", 0.7326, 0.4118, 0.8536], ["Ta", 0.6464, 0.5762, 0.7173], ["O", 0.9942, 0.9764, 0.7474], ["O", 0.832, 0.1746, 0.6366], ["Ta", 0.8451, 0.8695, 0.7715], ["O", 0.3491, 0.1632, 0.6382], ["O", 0.9984, 0.2243, 0.7324], ["O", 0.6657, 0.867, 0.9633], ["Ta", 0.8287, 0.3301, 0.6549], ["O", 0.7191, 0.4562, 0.726], ["Ta", 0.286, 0.7998, 0.9329], ["O", 0.1107, 0.3854, 0.8434], ["O", 0.4721, 0.856, 0.9167], ["O", 0.2115, 0.2992, 0.6903], ["Ta", 0.1737, 0.2721, 0.8226]]}, "structure_after_r2scan": {"lattice_angstrom": [[9.228, 5.328, 0.0], [-9.228, 5.328, 0.0], [0.0, 0.0, 45.619]], "sites_fractional": [["Si", 0.0016, 0.5023, 0.6008], ["Si", 0.1714, 0.8402, 0.6028], ["Si", 0.9959, 0.9986, 0.6016], ["Si", 0.1725, 0.338, 0.6015], ["Si", 0.3358, 0.6679, 0.599], ["Si", 0.3371, 0.1656, 0.6023], ["Si", 0.4992, 0.5005, 0.6], ["Si", 0.6633, 0.8312, 0.5981], ["Si", 0.5003, 0.9968, 0.6011], ["Si", 0.6667, 0.335, 0.6001], ["Si", 0.8337, 0.6748, 0.6021], ["Si", 0.8339, 0.1654, 0.5993], ["C", 0.1666, 0.6692, 0.5881], ["C", 0.3364, 0.0013, 0.5871], ["C", 0.1677, 0.1665, 0.589], ["C", 0.3342, 0.501, 0.5857], ["C", 0.4998, 0.8343, 0.5853], ["C", 0.5001, 0.3332, 0.5874], ["C", 0.6658, 0.6657, 0.5862], ["C", 0.8318, 0.9998, 0.5861], ["C", 0.6664, 0.1667, 0.5872], ["C", 0.8342, 0.5042, 0.5881], ["C", 0.0031, 0.8357, 0.5877], ["C", 0.0022, 0.3345, 0.5875], ["Si", 0.1663, 0.6675, 0.5461], ["Si", 0.3338, 0.0003, 0.546], ["Si", 0.1671, 0.1664, 0.5466], ["Si", 0.3336, 0.5002, 0.5452], ["Si", 0.5, 0.8339, 0.5449], ["Si", 0.4999, 0.333, 0.5458], ["Si", 0.6666, 0.6662, 0.5454], ["Si", 0.8333, 0.0002, 0.5452], ["Si", 0.6661, 0.1662, 0.5457], ["Si", 0.8337, 0.5016, 0.5461], ["Si", 0.0011, 0.834, 0.5463], ["Si", 0.001, 0.3338, 0.5458], ["C", 0.1667, 0.5, 0.5318], ["C", 0.3333, 0.8333, 0.5318], ["C", 0.1667, 1.0, 0.5318], ["C", 0.3333, 0.3333, 0.5318], ["C", 0.5, 0.6667, 0.5318], ["C", 0.5, 0.1667, 0.5318], ["C", 0.6667, 0.5, 0.5318], ["C", 0.8333, 0.8333, 0.5318], ["C", 0.6667, 1.0, 0.5318], ["C", 0.8333, 0.3333, 0.5318], ["C", 0.0, 0.6667, 0.5318], ["C", 0.0, 0.1667, 0.5318], ["Si", 0.1667, 0.5, 0.4903], ["Si", 0.3333, 0.8333, 0.4903], ["Si", 0.1667, 1.0, 0.4903], ["Si", 0.3333, 0.3333, 0.4903], ["Si", 0.5, 0.6667, 0.4903], ["Si", 0.5, 0.1667, 0.4903], ["Si", 0.6667, 0.5, 0.4903], ["Si", 0.8333, 0.8333, 0.4903], ["Si", 0.6667, 1.0, 0.4903], ["Si", 0.8333, 0.3333, 0.4903], ["Si", 0.0, 0.6667, 0.4903], ["Si", 0.0, 0.1667, 0.4903], ["C", 0.1667, 0.6667, 0.4765], ["C", 0.3333, 0.0, 0.4765], ["C", 0.1667, 0.1667, 0.4765], ["C", 0.3333, 0.5, 0.4765], ["C", 0.5, 0.8333, 0.4765], ["C", 0.5, 0.3333, 0.4765], ["C", 0.6667, 0.6667, 0.4765], ["C", 0.8333, 0.0, 0.4765], ["C", 0.6667, 0.1667, 0.4765], ["C", 0.8333, 0.5, 0.4765], ["C", 0.0, 0.8333, 0.4765], ["C", 0.0, 0.3333, 0.4765], ["Si", 0.1667, 0.6667, 0.4351], ["Si", 0.3333, 0.0, 0.4351], ["Si", 0.1667, 0.1667, 0.4351], ["Si", 0.3333, 0.5, 0.4351], ["Si", 0.5, 0.8333, 0.4351], ["Si", 0.5, 0.3333, 0.4351], ["Si", 0.6667, 0.6667, 0.4351], ["Si", 0.8333, 0.0, 0.4351], ["Si", 0.6667, 0.1667, 0.4351], ["Si", 0.8333, 0.5, 0.4351], ["Si", 0.0, 0.8333, 0.4351], ["Si", 0.0, 0.3333, 0.4351], ["C", 1.0, 0.5, 0.4215], ["C", 0.1667, 0.8333, 0.4215], ["C", 0.0, 0.0, 0.4215], ["C", 0.1667, 0.3333, 0.4215], ["C", 0.3333, 0.6667, 0.4215], ["C", 0.3333, 0.1667, 0.4215], ["C", 0.5, 0.5, 0.4215], ["C", 0.6667, 0.8333, 0.4215], ["C", 0.5, 1.0, 0.4215], ["C", 0.6667, 0.3333, 0.4215], ["C", 0.8333, 0.6667, 0.4215], ["C", 0.8333, 0.1667, 0.4215], ["Si", 1.0, 0.5, 0.3799], ["Si", 0.1667, 0.8333, 0.3799], ["Si", 0.0, 0.0, 0.3799], ["Si", 0.1667, 0.3333, 0.3799], ["Si", 0.3333, 0.6667, 0.3799], ["Si", 0.3333, 0.1667, 0.3799], ["Si", 0.5, 0.5, 0.3799], ["Si", 0.6667, 0.8333, 0.3799], ["Si", 0.5, 1.0, 0.3799], ["Si", 0.6667, 0.3333, 0.3799], ["Si", 0.8333, 0.6667, 0.3799], ["Si", 0.8333, 0.1667, 0.3799], ["C", 0.1667, 0.6667, 0.3661], ["C", 0.3333, 0.0, 0.3661], ["C", 0.1667, 0.1667, 0.3661], ["C", 0.3333, 0.5, 0.3661], ["C", 0.5, 0.8333, 0.3661], ["C", 0.5, 0.3333, 0.3661], ["C", 0.6667, 0.6667, 0.3661], ["C", 0.8333, 0.0, 0.3661], ["C", 0.6667, 0.1667, 0.3661], ["C", 0.8333, 0.5, 0.3661], ["C", 0.0, 0.8333, 0.3661], ["C", 0.0, 0.3333, 0.3661], ["H", 0.1667, 0.6667, 0.3427], ["H", 0.3333, 0.0, 0.3427], ["H", 0.1667, 0.1667, 0.3427], ["H", 0.3333, 0.5, 0.3427], ["H", 0.5, 0.8333, 0.3427], ["H", 0.5, 0.3333, 0.3427], ["H", 0.6667, 0.6667, 0.3427], ["H", 0.8333, 0.0, 0.3427], ["H", 0.6667, 0.1667, 0.3427], ["H", 0.8333, 0.5, 0.3427], ["H", 0.0, 0.8333, 0.3427], ["H", 0.0, 0.3333, 0.3427], ["Si", 0.9971, 0.5001, 0.0007], ["Si", 0.1631, 0.8291, 0.0001], ["Si", 0.0004, 0.0011, 0.0006], ["Si", 0.1649, 0.3319, 0.0], ["Si", 0.3313, 0.6717, 0.0001], ["Si", 0.3335, 0.1659, 0.0004], ["Si", 0.4991, 0.5002, 0.0011], ["Si", 0.6657, 0.8385, 0.9989], ["Si", 0.4986, 0.999, 0.0001], ["Si", 0.6615, 0.3329, 0.9994], ["Si", 0.8275, 0.6636, 0.0021], ["Si", 0.8358, 0.1653, 0.9987], ["C", 0.1635, 0.665, 0.0145], ["C", 0.3308, 0.9972, 0.0134], ["C", 0.1675, 0.167, 0.0139], ["C", 0.3315, 0.5017, 0.0123], ["C", 0.4999, 0.8346, 0.0139], ["C", 0.498, 0.3333, 0.0145], ["C", 0.6643, 0.67, 0.0136], ["C", 0.8334, 0.0001, 0.0137], ["C", 0.6677, 0.1674, 0.0121], ["C", 0.8293, 0.4974, 0.0142], ["C", 0.9977, 0.8321, 0.0131], ["C", 0.9986, 0.3335, 0.013], ["Si", 0.1661, 0.6663, 0.0554], ["Si", 0.3327, 0.9989, 0.055], ["Si", 0.167, 0.1668, 0.0552], ["Si", 0.3326, 0.5002, 0.0547], ["Si", 0.5002, 0.8336, 0.0551], ["Si", 0.4996, 0.3331, 0.0554], ["Si", 0.6662, 0.6678, 0.0552], ["Si", 0.833, 0.9999, 0.055], ["Si", 0.6673, 0.1668, 0.0545], ["Si", 0.8322, 0.4988, 0.0554], ["Si", 0.9997, 0.8332, 0.0551], ["Si", 0.9994, 0.3331, 0.0549], ["C", 0.1667, 0.5, 0.0689], ["C", 0.3333, 0.8333, 0.0689], ["C", 0.1667, 1.0, 0.0689], ["C", 0.3333, 0.3333, 0.0689], ["C", 0.5, 0.6667, 0.0689], ["C", 0.5, 0.1667, 0.0689], ["C", 0.6667, 0.5, 0.0689], ["C", 0.8333, 0.8333, 0.0689], ["C", 0.6667, 1.0, 0.0689], ["C", 0.8333, 0.3333, 0.0689], ["C", 0.0, 0.6667, 0.0689], ["C", 0.0, 0.1667, 0.0689], ["Si", 0.1667, 0.5, 0.1104], ["Si", 0.3333, 0.8333, 0.1104], ["Si", 0.1667, 1.0, 0.1104], ["Si", 0.3333, 0.3333, 0.1104], ["Si", 0.5, 0.6667, 0.1104], ["Si", 0.5, 0.1667, 0.1104], ["Si", 0.6667, 0.5, 0.1104], ["Si", 0.8333, 0.8333, 0.1104], ["Si", 0.6667, 1.0, 0.1104], ["Si", 0.8333, 0.3333, 0.1104], ["Si", 0.0, 0.6667, 0.1104], ["Si", 0.0, 0.1667, 0.1104], ["C", 0.1667, 0.6667, 0.1242], ["C", 0.3333, 0.0, 0.1242], ["C", 0.1667, 0.1667, 0.1242], ["C", 0.3333, 0.5, 0.1242], ["C", 0.5, 0.8333, 0.1242], ["C", 0.5, 0.3333, 0.1242], ["C", 0.6667, 0.6667, 0.1242], ["C", 0.8333, 0.0, 0.1242], ["C", 0.6667, 0.1667, 0.1242], ["C", 0.8333, 0.5, 0.1242], ["C", 0.0, 0.8333, 0.1242], ["C", 0.0, 0.3333, 0.1242], ["Si", 0.1667, 0.6667, 0.1656], ["Si", 0.3333, 0.0, 0.1656], ["Si", 0.1667, 0.1667, 0.1656], ["Si", 0.3333, 0.5, 0.1656], ["Si", 0.5, 0.8333, 0.1656], ["Si", 0.5, 0.3333, 0.1656], ["Si", 0.6667, 0.6667, 0.1656], ["Si", 0.8333, 0.0, 0.1656], ["Si", 0.6667, 0.1667, 0.1656], ["Si", 0.8333, 0.5, 0.1656], ["Si", 0.0, 0.8333, 0.1656], ["Si", 0.0, 0.3333, 0.1656], ["C", 1.0, 0.5, 0.1793], ["C", 0.1667, 0.8333, 0.1793], ["C", 0.0, 0.0, 0.1793], ["C", 0.1667, 0.3333, 0.1793], ["C", 0.3333, 0.6667, 0.1793], ["C", 0.3333, 0.1667, 0.1793], ["C", 0.5, 0.5, 0.1793], ["C", 0.6667, 0.8333, 0.1793], ["C", 0.5, 1.0, 0.1793], ["C", 0.6667, 0.3333, 0.1793], ["C", 0.8333, 0.6667, 0.1793], ["C", 0.8333, 0.1667, 0.1793], ["Si", 1.0, 0.5, 0.2208], ["Si", 0.1667, 0.8333, 0.2208], ["Si", 0.0, 0.0, 0.2208], ["Si", 0.1667, 0.3333, 0.2208], ["Si", 0.3333, 0.6667, 0.2208], ["Si", 0.3333, 0.1667, 0.2208], ["Si", 0.5, 0.5, 0.2208], ["Si", 0.6667, 0.8333, 0.2208], ["Si", 0.5, 1.0, 0.2208], ["Si", 0.6667, 0.3333, 0.2208], ["Si", 0.8333, 0.6667, 0.2208], ["Si", 0.8333, 0.1667, 0.2208], ["C", 0.1667, 0.6667, 0.2346], ["C", 0.3333, 0.0, 0.2346], ["C", 0.1667, 0.1667, 0.2346], ["C", 0.3333, 0.5, 0.2346], ["C", 0.5, 0.8333, 0.2346], ["C", 0.5, 0.3333, 0.2346], ["C", 0.6667, 0.6667, 0.2346], ["C", 0.8333, 0.0, 0.2346], ["C", 0.6667, 0.1667, 0.2346], ["C", 0.8333, 0.5, 0.2346], ["C", 0.0, 0.8333, 0.2346], ["C", 0.0, 0.3333, 0.2346], ["H", 0.1667, 0.6667, 0.2581], ["H", 0.3333, 0.0, 0.2581], ["H", 0.1667, 0.1667, 0.2581], ["H", 0.3333, 0.5, 0.2581], ["H", 0.5, 0.8333, 0.2581], ["H", 0.5, 0.3333, 0.2581], ["H", 0.6667, 0.6667, 0.2581], ["H", 0.8333, 0.0, 0.2581], ["H", 0.6667, 0.1667, 0.2581], ["H", 0.8333, 0.5, 0.2581], ["H", 0.0, 0.8333, 0.2581], ["H", 0.0, 0.3333, 0.2581], ["O", 0.0077, 0.0139, 0.9646], ["O", 0.8135, 0.6891, 0.9154], ["Ta", 0.0627, 0.7202, 0.8096], ["O", 0.8202, 0.3068, 0.6945], ["O", 0.4867, 0.4643, 0.7484], ["O", 0.9892, 0.5127, 0.9646], ["O", 0.4986, 0.0014, 0.9637], ["O", 0.636, 0.1354, 0.9193], ["Ta", 0.6642, 0.9794, 0.9299], ["O", 0.6587, 0.8799, 0.6837], ["O", 0.4548, 0.1275, 0.8498], ["O", 0.8116, 0.472, 0.9158], ["O", 0.984, 0.4206, 0.7631], ["O", 0.4864, 0.4916, 0.6355], ["O", 0.4992, 0.9686, 0.8093], ["O", 0.715, 0.7069, 0.7458], ["O", 0.4961, 0.979, 0.6373], ["O", 0.5194, 0.3294, 0.9131], ["O", 0.2145, 0.0263, 0.6932], ["O", 0.7936, 0.2207, 0.8066], ["O", 0.3286, 0.7004, 0.9652], ["O", 0.8607, 0.1013, 0.9113], ["O", 0.6425, 0.3325, 0.9634], ["O", 0.8502, 0.798, 0.8635], ["Ta", 0.3416, 0.9881, 0.8197], ["O", 0.7241, 0.1447, 0.745], ["O", 0.2264, 0.8186, 0.788], ["O", 0.4009, 0.61, 0.6837], ["O", 0.2309, 0.6091, 0.9141], ["O", 0.9952, 0.5341, 0.8217], ["Ta", 0.3332, 0.0102, 0.6671], ["O", 0.9403, 0.9705, 0.6917], ["O", 0.6201, 0.8141, 0.839], ["Ta", 0.0235, 0.1602, 0.9382], ["O", 0.5141, 0.2121, 0.7529], ["O", 0.3476, 0.3188, 0.8508], ["O", 0.5496, 0.3578, 0.8062], ["O", 0.0439, 0.031, 0.9081], ["O", 0.8273, 0.6999, 0.637], ["Sn", 0.6945, 0.0072, 0.8201], ["O", 0.2491, 0.1855, 0.7445], ["O", 0.3483, 0.1636, 0.9648], ["O", 0.6231, 0.5441, 0.8606], ["O", 0.7739, 0.9576, 0.7849], ["O", 0.0973, 0.7366, 0.9115], ["Ta", 0.4, 0.2939, 0.7697], ["O", 0.8264, 0.1112, 0.8552], ["Ta", 0.8092, 0.8449, 0.6634], ["O", 0.3087, 0.3669, 0.7955], ["O", 0.9611, 0.9849, 0.6363], ["O", 0.1669, 0.8441, 0.841], ["O", 0.1503, 0.3137, 0.9643], ["O", 0.5124, 0.5043, 0.9653], ["Sn", 0.8294, 0.5981, 0.8763], ["O", 0.3594, 0.8551, 0.6846], ["O", 0.3387, 0.9917, 0.919], ["O", 0.9891, 0.4876, 0.6375], ["O", 0.9108, 0.7516, 0.7975], ["Ta", 0.1838, 0.4713, 0.8858], ["O", 0.4877, 0.409, 0.6903], ["O", 0.8148, 0.6465, 0.9657], ["O", 0.2906, 0.1089, 0.8009], ["O", 0.1939, 0.359, 0.6368], ["O", 0.0021, 0.4575, 0.8787], ["Ta", 0.9113, 0.2349, 0.766], ["O", 0.1493, 0.8081, 0.9638], ["Ta", 0.9137, 0.9925, 0.8778], ["O", 0.3491, 0.6773, 0.6342], ["O", 0.742, 0.6791, 0.6887], ["Ta", 0.5265, 0.332, 0.8449], ["Ta", 0.9531, 0.6309, 0.9383], ["O", 0.0569, 0.0738, 0.8479], ["Ta", 0.347, 0.4297, 0.6672], ["O", 0.5432, 0.5931, 0.9111], ["Sn", 0.8998, 0.3374, 0.8429], ["Ta", 0.5736, 0.6926, 0.8722], ["Ta", 0.0996, 0.1117, 0.7146], ["Ta", 0.4837, 0.1624, 0.9359], ["O", 0.143, 0.3101, 0.9074], ["O", 0.6972, 0.8705, 0.8952], ["O", 0.193, 0.8663, 0.6383], ["Ta", 0.6295, 0.5139, 0.9337], ["O", 0.5179, 0.1377, 0.6908], ["O", 0.6515, 0.8248, 0.634], ["O", 0.6781, 0.3318, 0.6368], ["O", 0.374, 0.5993, 0.867], ["O", 0.0266, 0.1958, 0.7952], ["Ta", 0.6411, 0.2302, 0.7227], ["Ta", 0.4782, 0.8037, 0.6646], ["O", 0.8498, 0.1535, 0.9623], ["O", 0.7446, 0.3967, 0.8553], ["Ta", 0.6291, 0.5408, 0.7169], ["O", 0.005, 0.9449, 0.7471], ["O", 0.8317, 0.172, 0.6361], ["Ta", 0.8494, 0.8445, 0.7696], ["O", 0.353, 0.1595, 0.6382], ["O", 0.9954, 0.188, 0.7339], ["O", 0.6666, 0.8608, 0.9628], ["Ta", 0.8315, 0.3265, 0.6552], ["O", 0.725, 0.442, 0.7246], ["Ta", 0.2921, 0.7961, 0.933], ["O", 0.1153, 0.368, 0.8437], ["O", 0.475, 0.847, 0.9156], ["O", 0.1973, 0.2783, 0.6904], ["Ta", 0.1707, 0.2478, 0.8238]]}, "definitions": "The barrier for holes is the channel's valence edge less the insulator's, and that for electrons is the insulator's conduction edge less the channel's. By our own rule, the glass's valence edge passes over one filled level for every 20 anions, which in oxides usually puts it 0.2 to 0.7 eV under the highest, and with nitrogen can put it further. Its conduction edge passes over up to as many empty levels that are spread over fewer than ten atoms.", "run_times": ["r²SCAN and HSE06 on the channel's crystal (8 atoms): 8 s on 16 vCPUs (Intel Xeon).", "melt, quench and vibrations of the glass with PET-MAD, 6 runs (100 atoms): 911 to 2,819 s each on 4 vCPUs (AMD EPYC, Intel Xeon).", "r²SCAN relaxation of the glass in the DFT code, 6 runs (100 atoms): 251 to 577 s each on 16 vCPUs (Intel Xeon).", "levels of the glass in the DFT code, once with HSE06 and twice with dielectric-dependent PBE0, 6 runs (100 atoms): 369 to 763 s each on 16 vCPUs (Intel Xeon).", "melt and quench of the insulator on the channel with PET-MAD, 10 runs (273 atoms): 1,019 to 1,316 s each on 16 vCPUs (AMD EPYC).", "r²SCAN relaxation of the stack in the DFT code, 10 runs (369 atoms): 295 to 936 s each on 16 vCPUs (Intel Xeon)."]}